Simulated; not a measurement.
{"formula": "CsTh2(PO4)3", "space_group": "C2/c", "property": "lattice thermal conductivity", "of": {"temperature_K": 600}, "method": {"name": "the phonons' Boltzmann equation by relaxation times, with three-phonon and isotope scattering, and wave-like tunnelling between branches, on forces from r²SCAN", "program": "The DFT code and phono3py 4.13, with our own scripts for the force constants", "known_error": "In our tests near 300 K, some in PBEsol, crystals that were too anharmonic for this method or had imaginary modes came out at 0.3 to 4 times the measured value."}, "notes": ["The crystal is taken as perfectly ordered, and any mixing of its elements on one kind of site, as in a solid solution, would usually lower the conductivity, and greatly if their masses differ widely.", "Wavevectors q are in the reciprocal axes of the conventional cell.", "The vibrations are calculated without spin–orbit coupling, which can shift them with such heavy atoms.", "The remaining notes are on the crystal's structure and ground state.", "The gap in r²SCAN is typically 20 to 30% too narrow, by our tests."], "caution": "Some of these results are doubtful; see the notes after them.", "values": {"conductivity_W_per_m_K": null}, "structure": {"cell": {"a": 17.996, "b": 6.992, "c": 8.189, "beta": 103.22}, "sites": [["Cs", "4e", 0, 0.0879, 0.25], ["Th", "8f", 0.155, 0.4065, 0.0318], ["P", "4e", 0, 0.5889, 0.25], ["P", "8f", 0.1929, 0.0918, 0.6791], ["O", "8f", 0.0275, 0.2937, 0.9108], ["O", "8f", 0.0718, 0.4694, 0.2428], ["O", "8f", 0.1473, 0.0931, 0.1445], ["O", "8f", 0.156, 0.2563, 0.5681], ["O", "8f", 0.2044, 0.1521, 0.8671], ["O", "8f", 0.2229, 0.4466, 0.3304]], "relaxed_in": "r²SCAN", "starting_structure": "a calculated one from the Materials Project"}, "ground_state": {"method": "r²SCAN", "program": "dft", "energy_above_hull_meV_per_atom": 0, "magnetic_order": "none"}, "notes_on_the_results": {"notes": ["The conductivity isn't settled, since the fitted force constants give imaginary phonons, among them one of 7i cm⁻¹ at q = (1/12, 1/4, 0) (in the Brillouin zone of C2/c), with 94% of its kinetic energy on Cs, which may be the fit's error or a real instability.", "With the imaginary modes simply left out, phono3py gives 1.4 W/(m K) at 600 K, as a mean over directions, with principal values from 1.2 to 1.6. That is by relaxation times and tunnelling, and without four-phonon scattering. It may be far off, and counts as no value. In our test in DFT, five real crystals with modes of up to 110i cm⁻¹ came out at 0.3 to 1.9 times their measured conductivities.", "Its harmonic spectrum, by frozen waves, leaves it unsettled whether any mode is imaginary. The lowest came out at 7i cm⁻¹ at q = (1, 1/3, 0)."]}, "run_times": {"this_property": ["Drawing of randomly displaced supercells: 4 s on 4 vCPUs (AMD EPYC).", "r²SCAN single point, 74 runs: from 9 s (108 atoms, 2 k-points) to 1.9 min (180 atoms, 6 k-points) on 16 vCPUs, summing to 31 min.", "r²SCAN DFPT permittivity and Born charges with their ground state (36 atoms, 30 k-points, further k-points of its own for the field's response): 34 s on 16 vCPUs (Intel Xeon).", "phono3py, harmonic phonons, after a fit of force constants to given forces (36 atoms, 150 q-points): 9.3 min on 16 vCPUs (AMD EPYC).", "phono3py, phonon Boltzmann transport by relaxation times with three-phonon scattering, after a fit of force constants to given forces (36 atoms, 150 q-points): 15 min on 16 vCPUs (AMD EPYC).", "Together these used 15 vCPU-hours."]}}